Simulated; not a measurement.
{"material": "amorphous Si₇₉Zr₂₁ oxynitride with 50% N", "family": "silicate glasses and oxynitrides", "design": {"base": "Si", "second": "Zr", "second_percent": 21, "third": null, "third_percent": 0, "fourth": null, "fourth_percent": 0, "nitrogen": 50}, "nominal_atomic_percent": {"N": 30.77, "O": 30.77, "Si": 30.38, "Zr": 8.08}, "method": "The learned potential PET-MAD-S 1.6 cooled 6 melts of about 99 atoms (starting temperature 3800 to 4200 K) at 84 to 92 K/ps, with its pressure corrected to DFT's, to 45% of their starting temperature, and then to 300 K in a few ps. r²SCAN+rVV10 then relaxed each glass's atoms and volume at 0 K. Springs kept the hot anions from pairing. So fast a quench leaves more disorder than a real glass has, and the composition may really crystallise or unmix. VASP then calculated the cells in r²SCAN+rVV10 at one k-point, without spin. A cell counts as relaxed if no force is over 0.15 eV/Å. A learned potential proposes how the ions follow a strain or a field, and directions in which it slides are pinned. That can leave one cell's modulus a fifth too high. The moduli are Voigt's averages, an upper bound. Neighbours are counted within 1.32 times the cation's usual distance to its three nearest anions, and their means are over the cations. The mean bond length averages each kind of bond's median. The formation energy is from the elements' crystals and molecules, whose runs had their own cutoff and k-meshes, with no correction. The electrons' responses are plain r²SCAN's. The spectrum is of independent electrons on a finer mesh, with the empty bands raised by HSE06's shift. Tauc's line is fitted where α is 30,000 to 200,000 per cm, and no gap is given where it ends well below the cells' lowest transitions. The index is at 633 nm, from ε∞ in a finite field, with that spectrum's dispersion.", "check_against_measurements": {"summary": "Against measurements on dense films and bulk glasses of oxides and oxynitrides, this method's mean error, and its root-mean-square error in a change, were: density 1% low and 5% (45 cases); Young's modulus 18% low and 21% (29 cases); index 1% high and 3% (34 cases); dielectric constant κ 3% low and 37% (76 cases); Tauc gap 13% low and 23% (31 cases, and 1 with no value). Over amorphous materials of all sorts, they were 1% high and 2% for 50 bond lengths, and 1% high and 13% for 53 coordination numbers. No formation energy or thermal conductivity was compared.", "properties": {"density": {"bar": "met", "least_change_taken_as_resolved": "12%"}, "Young's modulus": {"bar": "missed, with an error in a change of 21% (23% among films), against a bar of 11% and 64% for predicting no change", "least_change_taken_as_resolved": "26%"}, "refractive index": {"bar": "missed, with an error in a change of 4.1% among films, against a bar of 3.5% and 19% for predicting no change", "least_change_taken_as_resolved": "7%"}, "dielectric constant κ": {"bar": "missed, with an error in a change of 37% (45% among films), against a bar of 15% and 90% for predicting no change", "least_change_taken_as_resolved": "57%"}, "Tauc gap": {"bar": "missed, with an error in a change of 23%, against a bar of 9% and 39% for predicting no change", "least_change_taken_as_resolved": "26%"}, "mean bond length": {"bar": "missed, with an error in a change of 2.7% among films, against a bar of 2% and 22% for predicting no change", "least_change_taken_as_resolved": "4%"}, "mean coordination number": {"bar": "missed, with an error in a change of 13% (15% among films), against a bar of 10% and 69% for predicting no change", "least_change_taken_as_resolved": "17%"}}}, "density_g_per_cm3": {"mean": 3.369, "standard_error": 0.031, "cells": 6}, "youngs_modulus_gpa": {"mean": 139.031, "standard_error": 5.811, "cells": 6}, "refractive_index": {"mean": 1.947, "standard_error": 0.017, "cells": 4}, "static_dielectric_constant": {"mean": 9.727, "standard_error": 0.249, "cells": 4}, "tauc_gap_ev": {"mean": 3.502, "standard_error": 0.082, "cells": 4}, "mean_coordination": {"mean": 4.36, "standard_error": 0.032, "cells": 6}, "mean_bond_length_angstrom": {"mean": 1.814, "standard_error": 0.008, "cells": 6}, "formation_energy_ev_per_atom": {"mean": -2.057, "standard_error": 0.012, "cells": 6}, "reuss_lower_bound_on_youngs_modulus_gpa": 131.247, "neighbours": {"N": {"Si": {"number": 2.33, "median_distance_angstrom": 1.728}, "Zr": {"number": 0.797, "median_distance_angstrom": 2.183}}, "O": {"Si": {"number": 1.634, "median_distance_angstrom": 1.643}, "Zr": {"number": 0.689, "median_distance_angstrom": 2.086}}, "Si": {"N": {"number": 2.356, "median_distance_angstrom": 1.728}, "O": {"number": 1.661, "median_distance_angstrom": 1.643}}, "Zr": {"N": {"number": 3.021, "median_distance_angstrom": 2.183}, "O": {"number": 2.625, "median_distance_angstrom": 2.086}}}, "spectrum": {"note": "Near and below the gap it includes the defect states that so fast a quench leaves.", "photon_energy_ev": [2.5, 3.0, 3.5, 4.0, 4.5, 5.0, 5.5, 6.0, 6.5], "epsilon_2": [0.0, 0.0, 0.017, 0.114, 0.424, 0.932, 1.22, 1.687, 2.032]}, "notes_on_the_results": {"remarks": ["HSE06's highest filled and lowest empty levels at Γ, which may be a defect's, lie 3.79, 3.17, 3.47, 3.85 eV apart in the cells. It puts the six levels on each side of the gap 0.96 eV further apart, on average, than r²SCAN does.", "Tauc's line is fitted to the cells' mean r²SCAN spectrum of independent electrons, raised by that much, where α is 30,000 to 200,000 cm⁻¹. α first reaches 10,000 cm⁻¹ at 3.95 eV and 100,000 cm⁻¹ at 5.00 eV.", "The cells' own indices are 1.917, 1.993, 1.946, 1.929, and those cells' mean density is 3.348 g/cm³."]}, "run_times": ["melt and quench on the learned potential PET-MAD-S 1.6 (with VASP's single points, to correct its pressure), 6 runs (96 to 104 atoms): 5,525 to 9,764 s each on 4 vCPUs (AMD EPYC).", "r²SCAN+rVV10 relaxation in VASP, 6 runs (96 to 104 atoms): 140 to 504 s each on 16 vCPUs (AMD EPYC, Intel Xeon).", "r²SCAN response to a field in VASP, 4 runs (96 to 104 atoms): 961 to 4,154 s each on 16 vCPUs (AMD EPYC, Intel Xeon).", "r²SCAN+rVV10 force constants in VASP, 4 runs (96 to 104 atoms): 260 to 609 s each on 16 vCPUs (AMD EPYC).", "r²SCAN+rVV10 elastic constants in VASP, 6 runs (96 to 104 atoms): 498 to 1,000 s each on 16 vCPUs (AMD EPYC).", "HSE06 levels in VASP, 4 runs (96 to 104 atoms): 116 to 189 s each on 16 vCPUs (AMD EPYC, Intel Xeon).", "r²SCAN optical spectrum in VASP, 4 runs (96 to 104 atoms): 259 to 756 s each on 16 vCPUs (AMD EPYC, Intel Xeon)."]}